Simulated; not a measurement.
{"formula": "MoO2Br2", "space_group": "Cc", "property": "band gap under pressure", "method": {"name": "r²SCAN+rVV10, from cells of slightly less and more volume with the shape and atoms relaxed, at 0 K", "program": "dft", "known_error": "In our tests of r²SCAN on nine mostly stiff crystals without moments, the gap's dE/d ln V was on average 1.0 eV from the measured one and its dE/dP 7 meV per GPa, though a soft crystal's error per GPa can be many times that."}, "notes": ["Its molecules, chains or layers are only weakly bound to one another, so the modulus, and any slope per GPa, is rough.", "The remaining notes are on the crystal's structure and ground state.", "The gap in r²SCAN+rVV10 is typically 20 to 30% too narrow, by our tests."], "structure": {"cell": {"a": 15.43, "b": 3.91, "c": 7.65, "beta": 104.21}, "sites": [["Mo", "4a", 0, 0.0686, 0], ["O", "4a", 0, 0.0111, 0.7742], ["O", "4a", 0, 0.4927, 0.5197], ["Br", "4a", 0.1611, 0.0198, 0.6227], ["Br", "4a", 0.3389, 0.4805, 0.9632]], "relaxed_in": "r²SCAN+rVV10", "starting_structure": "a calculated one from the Materials Project"}, "values": {"gap_slope_with_pressure_meV_per_GPa": -119, "gap_slope_with_log_volume_eV": 2.9, "least_direct_gap_slope_with_log_volume_eV": 2.94, "hydrostatic_bulk_modulus_GPa": 24.3}, "ground_state": {"method": "r²SCAN+rVV10", "program": "dft", "energy_above_hull_meV_per_atom": 0, "band_gap_eV": 1.52, "magnetic_order": "none"}, "notes_on_the_results": {"notes": ["With 2% less and more volume (steps of 0.02 in ln V), and the shape and atoms relaxed, the pressure changes by +0.55 and −0.43 GPa, which is a bulk modulus of 24.3 GPa. Each 1% of volume changes a by 0.65%, b by 0.14% and c by 0.17%, and the angles too.", "The r²SCAN+rVV10 gap changes by −58 meV when squeezed and by +58 meV when stretched, so dE/d ln V is 2.90 eV and dE/dP is −119.5 meV per GPa.", "The least direct gap changes by −58 meV when squeezed and by +59 meV when stretched, so its dE/d ln V is 2.94 eV and its dE/dP is −120.9 meV per GPa."]}, "run_times": {"this_property": ["r²SCAN+rVV10 relaxation in a fixed cell, 9 runs (10 atoms, 160 k-points): from 8 s (1 step) to 24 s (6 steps) on 16 vCPUs (AMD EPYC), summing to 2.6 min.", "r²SCAN+rVV10 single point with band energies, 3 runs (10 atoms, 36 k-points): from 17 s (bands at 49 k-points) to 17 s (bands at 48 k-points) on 4 vCPUs (AMD EPYC), summing to 51 s.", "Together these used 44 vCPU-minutes."]}}